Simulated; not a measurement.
{"formula": "C8H8Cl2O4S", "space_group": "P-1", "property": "band gap under pressure", "method": {"name": "r²SCAN+rVV10, from cells of slightly less and more volume with the shape and atoms relaxed, at 0 K", "program": "dft", "known_error": "In our tests of r²SCAN on nine mostly stiff crystals without moments, the gap's dE/d ln V was on average 1.0 eV from the measured one and its dE/dP 7 meV per GPa, though a soft crystal's error per GPa can be many times that."}, "notes": ["Its molecules, chains or layers are only weakly bound to one another, so the modulus, and any slope per GPa, is rough.", "The remaining notes are on the crystal's structure and ground state.", "In a crystal of molecules, the gap in r²SCAN+rVV10 was typically 35 to 45% narrower than by G₀W₀ in our tests."], "caution": "Some of these results are doubtful; see the notes after them.", "values": {"gap_slope_with_pressure_meV_per_GPa": -38.6, "gap_slope_with_log_volume_eV": 0.48, "least_direct_gap_slope_with_log_volume_eV": 0.41, "hydrostatic_bulk_modulus_GPa": 12.5}, "structure": {"cell": {"a": 7.386, "b": 7.548, "c": 9.466, "alpha": 84.02, "beta": 85.15, "gamma": 73.16}, "sites": [["C", "2i", 0.0345, 0.3018, 0.1442], ["C", "2i", 0.0411, 0.1411, 0.2548], ["C", "2i", 0.1053, 0.7931, 0.2268], ["C", "2i", 0.1541, 0.8972, 0.7271], ["C", "2i", 0.1882, 0.9616, 0.2184], ["C", "2i", 0.2778, 0.6716, 0.3077], ["C", "2i", 0.3165, 0.8554, 0.3369], ["C", "2i", 0.4123, 0.8976, 0.8558], ["H", "2i", 0.0679, 0.1838, 0.3565], ["H", "2i", 0.0825, 0.745, 0.1275], ["H", "2i", 0.0991, 0.4441, 0.8997], ["H", "2i", 0.2512, 0.8138, 0.6494], ["H", "2i", 0.2678, 0.9785, 0.1179], ["H", "2i", 0.3941, 0.0472, 0.8517], ["H", "2i", 0.4812, 0.8271, 0.9515], ["H", "2i", 0.4992, 0.842, 0.7621], ["O", "2i", 0.0833, 0.5425, 0.8175], ["O", "2i", 0.1288, 0.286, 0.0305], ["O", "2i", 0.2318, 0.8637, 0.8609], ["O", "2i", 0.3958, 0.8979, 0.4265], ["S", "2i", 0.1056, 0.1412, 0.6559], ["Cl", "2i", 0.2485, 0.5122, 0.4502], ["Cl", "2i", 0.4629, 0.5621, 0.1828]], "relaxed_in": "r²SCAN+rVV10", "starting_structure": "a measured one from the Crystallography Open Database"}, "ground_state": {"method": "r²SCAN+rVV10", "program": "dft", "energy_above_hull_meV_per_atom": 295, "band_gap_eV": 3.26, "magnetic_order": "none"}, "notes_on_the_results": {"notes": ["With 2% less and more volume (steps of 0.02 in ln V), and the shape and atoms relaxed, the pressure changes by +0.27 and −0.22 GPa, which is a bulk modulus of 12.5 GPa. Each 1% of volume changes a by 0.38%, b by 0.29% and c by 0.37%, and the angles too.", "The r²SCAN+rVV10 gap changes by −10 meV when squeezed and by +10 meV when stretched, so dE/d ln V is 0.48 eV and dE/dP is −38.6 meV per GPa.", "The least direct gap changes by −8 meV when squeezed and by +8 meV when stretched, so its dE/d ln V is 0.41 eV and its dE/dP is −32.9 meV per GPa.", "A slope of under 1 eV in the volume is within the method's error, so even its sign is unsure.", "The remaining notes are on the crystal's structure and ground state.", "Its volume ends 9% smaller than in the measured structure from which it began. The calculation leaves out thermal and zero-point expansion."]}, "run_times": {"this_property": ["r²SCAN+rVV10 relaxation in a fixed cell, 11 runs (46 atoms, 80 k-points): from 23 s (1 step) to 2.4 min (12 steps) on 16 vCPUs, summing to 15 min.", "r²SCAN+rVV10 single point with band energies, 3 runs (46 atoms, bands at 55 k-points): from 12 s (3×3×3 k-mesh) to 25 s (24 k-points) on 16 vCPUs, summing to 58 s.", "Together these used 4.2 vCPU-hours."]}}